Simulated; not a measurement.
{"formula": "Li2ScPaSe4", "space_group": "P2/m", "property": "orbital make-up of the electronic states", "method": {"name": "r²SCAN, with Löwdin's projections of the states", "program": "our DFT code", "known_error": "In our tests on 61 crystals, our DFT code and VASP agreed within 0.05 eV on a centre and 1 point on a share nine times in ten, but another choice of orbitals often changes a share by 10 to 60% of itself, and typically moves a centre by 0.1 eV, or by 0.3 for an early metal's d and 0.7 for a metal's p."}, "notes": ["Our DFT code projects the states on free atoms' orbitals, made orthogonal by Löwdin's method, and our own script averages over energy, so counts and shares are approximate.", "A shell's centre is the mean energy of the middle 80% of its filled states, over all its element's atoms, and its marks are the means around their 10% and 90% points. Its count includes its share of the bonds, so a formally empty shell has one too.", "Energies are from the Fermi level, and states are counted down to −12 eV, or −17 for Sc 3d, Pa 6d and Se 4p. A shell may have gaps between its marks, so its centre is a mean and needn't be a level. Weight in a distant band can pull a mark far out, and the centre too.", "In reality the 5f states of Pa are much changed by spin–orbit coupling and by correlation, which are left out, so their figures are only a rough guide.", "Densities of states are of both spins, and are converged to about 5%, except beside narrow peaks and in dips. Those at the Fermi level are averaged over about 0.1 eV, so beside a steep edge they take in its tail.", "The rest of the states lies in shells that aren't named, such as most elements' outer s, or in no orbital, as between the atoms. Most metals' empty p shells aren't projected on, so their neighbours' counts and shares take in part of that weight.", "The d shells of Sc and Pa are wide enough to take in part of the neighbours' states, so their weight in the filled states and at the Fermi level can be too high.", "These states are calculated without spin–orbit coupling, which would split Se 4p.", "The remaining notes are on the crystal's structure and ground state.", "Few compounds of Pa have been made, so a missing competing phase is likelier than usual.", "A partly filled 5f shell has several states in r²SCAN, and a calculation can end in one that is up to 0.1 eV per atom above the lowest, with another gap and another ranking of the magnetic orders.", "r²SCAN puts the filled 5f levels of protactinium too high and the empty ones too low, which can close a gap.", "r²SCAN can give a metal moments that are too large, or that the real one lacks, and can choose the wrong order."], "caution": "The crystal's structure or ground state is in some doubt; see the notes after the results.", "values": {"filled_shells": {"Sc 3d": {"electrons_per_atom": 1.7, "centre_eV": null, "lower_mark_eV": null, "upper_mark_eV": -0.2}, "Pa 6d": {"electrons_per_atom": 2.6, "centre_eV": null, "lower_mark_eV": null, "upper_mark_eV": -0.9}, "Pa 5f": {"electrons_per_atom": 1.8, "centre_eV": -1.29, "lower_mark_eV": -3.8, "upper_mark_eV": -0.1}, "Se 4p": {"electrons_per_atom": 4.7, "centre_eV": -3.89, "lower_mark_eV": -5.3, "upper_mark_eV": -2.7}}, "states_at_the_fermi_level_per_eV_per_atom": 0.37, "mean_states_per_eV_per_atom_in_ranges_from_the_fermi_level": {"−1.5 to 0 eV": 0.17, "−0.3 to 0 eV": 0.44, "0 to 0.3 eV": 0.34, "0 to 1.5 eV": 1.1}, "shares_at_the_fermi_level_percent": {"Pa 5f": 49, "Sc 3d": 31, "Pa 6d": 10, "Se 4p": 5, "the rest": 4}, "states_at_the_fermi_level_per_eV_per_atom_of_its_element": {"Sc 3d": 0.91, "Pa 6d": 0.31, "Pa 5f": 1.44, "Se 4p": 0.04}}, "structure": {"cell": {"a": 6.895, "b": 3.909, "c": 6.935, "beta": 108.63}, "sites": [["Li", "1a", 0, 0, 0], ["Li", "1e", 0.5, 0.5, 0], ["Sc", "1f", 0, 0.5, 0.5], ["Pa", "1g", 0.5, 0, 0.5], ["Se", "2m", 0.2374, 0, 0.7455], ["Se", "2n", 0.2332, 0.5, 0.2407]], "relaxed_in": "r²SCAN", "starting_structure": "a calculated one from the Alexandria database"}, "ground_state": {"method": "r²SCAN", "program": "our DFT code", "energy_above_hull_meV_per_atom": 36, "magnetic_order": "antiferromagnetic"}, "notes_on_the_results": {"notes": ["Part of Sc 3d lies far down, among the s bands, which pull its lower mark down to −8.5 eV, and can pull its centre too, which comes out at −3.35 eV, so neither is given as a value.", "Part of Pa 6d lies far down, among the s bands, which pull its lower mark down to −13.5 eV, and can pull its centre too, which comes out at −4.93 eV, so neither is given as a value.", "Within 1.5 eV of the Fermi level the density of states, per eV and atom and averaged over about 0.1 eV, is highest (2.04) at the upper end of that range. Unaveraged, it is under 0.002, as in a gap or a very light band, from about −2.18 to −0.53 eV.", "The remaining notes are on the crystal's structure and ground state.", "The ground state's moments on protactinium are the spins alone, without the orbital moments that spin–orbit coupling brings. The real moments on protactinium, and their order, may be quite different, or they may vanish.", "Spin–orbit coupling takes the ground state's density of states at the Fermi level from 0.37 to 0.44 per eV per atom."]}, "run_times": {"this_property": ["Our DFT code, r²SCAN single point with density of states (16 atoms, 162 k-points, 850-point k-mesh for the density of states, spin-polarised): 2.0 min on 16 vCPUs (Intel Xeon)."]}}